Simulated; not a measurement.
{"material": "CaZr₀.₇₅Ti₀.₂₅O₃/LaGaO₃ on GdScO₃(001)", "family": "junctions of perovskite oxides", "design": {"substrate": "GdScO3", "face": "001", "first": "CaZr0.75Ti0.25O3", "second": "LaGaO3"}, "junction": "CaZr₀.₇₅Ti₀.₂₅O₃/LaGaO₃ on GdScO₃(001)", "structure": "perovskite", "substrate": "GdScO₃", "face": "(001)", "method": {"program": "dft", "version": "0.2.0 for most permittivities and relaxations of superlattices", "settings": "PAW at 520 eV. Each layer is relaxed in r²SCAN as a strained bulk crystal. Its band edges are those of a dielectric-dependent hybrid, which is PBE0 with its share of exact exchange set once to the inverse of the layer's electronic permittivity in r²SCAN. r²SCAN adds the shifts from a finer k-mesh and from spin–orbit coupling. The potentials at the atoms of an r²SCAN superlattice line up the two layers, whose middles are held while the interfaces relax, and the barriers are the mean of its two interfaces'."}, "check_against_measurements": {"summary": "The barrier for holes was compared with five measured junctions (Schafranek et al., 2011; Treske et al., 2015; Baniecki et al., 2017; Kim et al., 2019; Hoffmann et al., 2026), which are too few for a verdict. Two of the five are photoemission values that their authors think 0.3 and 0.4 eV too small, and two more junctions were left out since laboratories disagree. Its mean error was 0.58 eV in a value, more than the measured values' mean size of 0.34 eV, and 0.43 eV in a change between two junctions, which beats predicting no change (0.73 eV) only through one of the five. Two barriers calculated as 1.1 eV were measured as 0.16 and 0.30 eV, and one calculated as −0.54 eV as 0.15 eV. HSE06, which hadn't been chosen beforehand, did better on the same five, with 0.37 eV in a value and 0.16 eV in a change. The barrier for electrons did worse than predicting no change, with a mean error of 1.2 eV on six junctions, whose values were derived from valence offsets and gaps, or from tunnelling fits that their authors call underestimates (Kim et al., 2017 and 2019; Cho et al., 2021). Alloys and the gaps are unchecked.", "properties": {"barrier for holes": {"bar": "missed, with too few cases, an error in a change of 0.43 eV, against a bar of 0.35 and 0.73 for predicting no change, and an error in a value of 0.58 eV, against a bar of 0.17", "least_change_taken_as_resolved": "0.75 eV"}}, "failed": {"barrier for electrons": "an error in a change of 0.83 eV, against a bar of 0.13 and 0.27 for predicting no change"}}, "warnings": "An alloy is one small ordered cell, the interfaces are undoped, and the atoms don't vibrate. Whether a layer could be grown, or would relax its strain, separate or take another structure, is untested. Each bulk layer keeps a centre of inversion, so a ferroelectric is calculated unpolarised. The superlattice's free planes can polarise. In five junctions with a titanate, barring their moves in the plane changed the r²SCAN line-up by up to 0.05 eV. Relaxed in the DFT code's r²SCAN, eleven alloys' lattice constants lay from 0.1% below to 0.8% above the interpolated ones, so an alloy's strains can be out by that much. Two B cations in equal amounts are in rock-salt order, whose gap may be far from a random alloy's. The layers share an AO plane at one interface and a BO₂ plane at the other, and the barriers are the mean of the two. Those planes leave no charge even where the cations' valences differ, so any electron gas is left out.", "definitions": "The barrier for electrons is the second layer's conduction edge less the first's, and that for holes is the first's valence edge less the second's. Of the four methods, the last is the result, and the only one that the check against measurements speaks of. The substrate only sets the lattice in the plane. Strain is positive under tension, against a lattice that in an alloy is interpolated linearly between calculated ones.", "barriers_from_the_first_layer_into_the_second_eV": {"r²SCAN": {"electrons": 1.024, "holes": -0.246}, "HSE06": {"electrons": 0.849, "holes": -0.212}, "dielectric-dependent hybrid": {"electrons": 0.797, "holes": -0.239}, "that hybrid with spin–orbit coupling": {"electrons": 0.801, "holes": -0.236}}, "calculated_alignment": "staggered (type II)", "layers": [{"material": "CaZr₀.₇₅Ti₀.₂₅O₃", "is_an_ordered_model_of_an_alloy": true, "strains_along_the_cell_vectors_in_the_plane_percent": [-0.05, -0.05], "principal_strains_in_the_plane_percent": [-0.05, -0.05], "strain_along_the_growth_percent": 0.13, "mean_bonds_A": {"Zr–O": 2.091, "Ti–O": 1.986}, "mean_B_O_B_angles_degrees": {"in the plane": 147.8, "across the plane": 146.9}, "electronic_permittivity_r2scan": 4.55, "share_of_exact_exchange": 0.22, "orbitals_of_the_edges_r2scan": {"valence": {"O 2p": 0.99, "Zr 4p": 0.009}, "conduction": {"O 2p": 0.029, "Zr 4d": 0.244, "Ti 3d": 0.722}}, "gap_eV": {"r²SCAN": 3.38, "HSE06": 4.547, "dielectric-dependent hybrid": 5.002, "that hybrid with spin–orbit coupling": 4.996}, "structure_before_relaxing_A": {"symbols": ["O", "O", "O", "O", "O", "O", "O", "O", "O", "O", "O", "O", "Zr", "Zr", "Zr", "Ti", "Ca", "Ca", "Ca", "Ca"], "cell": [[5.601, 0.0, 0.0], [0.0, 5.601, 0.0], [0.0, 0.0, 7.927547]], "positions": [[1.260225, 1.540275, -0.198195], [4.060725, 1.260225, 0.198195], [1.540275, 4.340775, -0.198195], [4.340775, 4.060725, 0.198195], [0.280041, 0.0, 1.981887], [2.520459, 2.8005, 1.981887], [1.260225, 1.540275, 4.161968], [4.060725, 1.260225, 3.765578], [1.540275, 4.340775, 4.161968], [4.340775, 4.060725, 3.765578], [-0.280041, 0.0, 5.94566], [3.080541, 2.8005, 5.94566], [0.0, 0.0, 0.0], [2.8005, 2.8005, 0.0], [0.0, 0.0, 3.963773], [2.8005, 2.8005, 3.963773], [2.8005, 0.0, 1.981887], [0.0, 2.8005, 1.981887], [2.8005, 0.0, 5.94566], [0.0, 2.8005, 5.94566]]}, "structure_after_relaxing_A": {"symbols": ["O", "O", "O", "O", "O", "O", "O", "O", "O", "O", "O", "O", "Zr", "Zr", "Zr", "Ti", "Ca", "Ca", "Ca", "Ca"], "cell": [[5.601, 0.0, 0.0], [0.0, 5.601, 0.0], [0.015697, 0.060788, 7.935304]], "positions": [[1.099382, 1.776348, 7.482665], [3.882385, 1.087724, 0.436908], [1.734312, 4.574064, 7.498396], [4.517315, 3.88544, 0.452638], [0.581422, 0.225815, 1.991921], [2.268704, 2.995879, 2.060247], [1.223794, 1.704551, 4.36212], [3.925992, 1.235128, 3.580254], [1.690704, 4.42666, 4.355049], [4.392903, 3.957237, 3.573184], [5.035275, -0.165028, 5.943383], [3.347992, 2.665908, 5.875057], [0.0, 0.0, -0.0], [2.8005, 2.8005, -0.0], [0.007848, 0.030394, 3.967652], [2.808348, 2.830894, 3.967652], [2.857482, -0.253189, 2.055555], [-0.052381, 2.579233, 2.049768], [2.759215, 0.313977, 5.879749], [0.068077, 3.082555, 5.885535]]}}, {"material": "LaGaO₃", "is_an_ordered_model_of_an_alloy": false, "strains_along_the_cell_vectors_in_the_plane_percent": [1.67, 1.67], "principal_strains_in_the_plane_percent": [1.67, 1.67], "strain_along_the_growth_percent": -1.49, "mean_bonds_A": {"Ga–O": 1.995}, "mean_B_O_B_angles_degrees": {"in the plane": 159.9, "across the plane": 155.7}, "electronic_permittivity_r2scan": 4.65, "share_of_exact_exchange": 0.215, "orbitals_of_the_edges_r2scan": {"valence": {"O 2p": 0.935, "La 5p": 0.015, "La 5d": 0.036, "La 4f": 0.009}, "conduction": {"O 2s": 0.249, "O 2p": 0.097, "Ga 4s": 0.511, "La 5s": 0.013, "La 6s": 0.076, "La 5d": 0.048, "La 4f": 0.007}}, "gap_eV": {"r²SCAN": 4.159, "HSE06": 5.183, "dielectric-dependent hybrid": 5.561, "that hybrid with spin–orbit coupling": 5.561}, "structure_before_relaxing_A": {"symbols": ["O", "O", "O", "O", "O", "O", "O", "O", "O", "O", "O", "O", "Ga", "Ga", "Ga", "Ga", "La", "La", "La", "La"], "cell": [[5.601, 0.0, 0.0], [0.0, 5.601, 0.0], [0.0, 0.0, 7.712972]], "positions": [[1.260225, 1.540275, -0.192847], [4.060725, 1.260225, 0.192847], [1.540275, 4.340775, -0.192847], [4.340775, 4.060725, 0.192847], [0.280018, 0.0, 1.928243], [2.520482, 2.8005, 1.928243], [1.260225, 1.540275, 4.049333], [4.060725, 1.260225, 3.66364], [1.540275, 4.340775, 4.049333], [4.340775, 4.060725, 3.66364], [-0.280018, 0.0, 5.784729], [3.080518, 2.8005, 5.784729], [0.0, 0.0, 0.0], [2.8005, 2.8005, 0.0], [0.0, 0.0, 3.856486], [2.8005, 2.8005, 3.856486], [2.8005, 0.0, 1.928243], [0.0, 2.8005, 1.928243], [2.8005, 0.0, 5.784729], [0.0, 2.8005, 5.784729]]}, "structure_after_relaxing_A": {"symbols": ["O", "O", "O", "O", "O", "O", "O", "O", "O", "O", "O", "O", "Ga", "Ga", "Ga", "Ga", "La", "La", "La", "La"], "cell": [[5.601, 0.0, 0.0], [0.0, 5.601, 0.0], [0.0, 0.0, 7.673856]], "positions": [[1.267189, 1.537701, 7.379169], [4.067689, 1.262799, 0.294687], [1.533311, 4.338201, 7.379169], [4.333811, 4.063299, 0.294687], [0.408179, 0.06722, 1.918464], [2.392321, 2.86772, 1.918464], [1.267189, 1.537701, 4.131615], [4.067689, 1.262799, 3.542241], [1.533311, 4.338201, 4.131615], [4.333811, 4.063299, 3.542241], [5.192821, -0.06722, 5.755392], [3.208679, 2.73328, 5.755392], [0.0, -0.0, 0.0], [2.8005, 2.8005, 0.0], [0.0, -0.0, 3.836928], [2.8005, 2.8005, 3.836928], [2.8302, -0.136503, 1.918464], [-0.0297, 2.663997, 1.918464], [2.7708, 0.136503, 5.755392], [0.0297, 2.937003, 5.755392]]}}], "superlattice": {"thicknesses_A": {"CaZr₀.₇₅Ti₀.₂₅O₃": 21.8, "LaGaO₃": 24.9}, "atoms_held": [1, 3, 6, 8, 11, 14, 17, 20, 23, 26, 29, 31, 34, 36, 39, 42, 45, 48, 51, 53, 56, 59, 63, 66, 70, 73, 76, 79, 82, 85, 89, 92, 95, 98, 102, 105, 108, 111, 115, 118], "structure_before_relaxing_A": {"symbols": ["O", "O", "O", "O", "O", "O", "O", "O", "O", "O", "O", "O", "O", "O", "O", "O", "O", "O", "O", "O", "O", "O", "O", "O", "O", "O", "O", "O", "O", "O", "O", "O", "O", "Zr", "Zr", "Zr", "Zr", "Zr", "Zr", "Zr", "Zr", "Ti", "Ti", "Ti", "Ca", "Ca", "Ca", "Ca", "Ca", "Ca", "Ca", "Ca", "Ca", "Ca", "Ca", "O", "O", "O", "O", "O", "O", "O", "O", "O", "O", "O", "O", "O", "O", "O", "O", "O", "O", "O", "O", "O", "O", "O", "O", "O", "O", "O", "O", "O", "O", "O", "O", "O", "O", "O", "O", "O", "O", "O", "Ga", "Ga", "Ga", "Ga", "Ga", "Ga", "Ga", "Ga", "Ga", "Ga", "Ga", "Ga", "Ga", "La", "La", "La", "La", "La", "La", "La", "La", "La", "La", "La", "La", "La"], "cell": [[5.601, 0.0, 0.0], [0.0, 5.601, 0.0], [0.043167, 0.167167, 46.762118]], "positions": [[1.126852, 1.882727, 46.309479], [1.099382, 1.776348, 7.482665], [1.115079, 1.837136, 15.417969], [3.898082, 1.148512, 8.372212], [3.913779, 1.2093, 16.307516], [1.761782, 4.680443, 46.32521], [1.734312, 4.574064, 7.498396], [1.750009, 4.634852, 15.4337], [4.533012, 3.946228, 8.387942], [4.548709, 4.007016, 16.323246], [0.581422, 0.225815, 1.991921], [0.597119, 0.286603, 9.927225], [0.612816, 0.347391, 17.862529], [2.268704, 2.995879, 2.060247], [2.284401, 3.056667, 9.995551], [2.300098, 3.117455, 17.930855], [1.223794, 1.704551, 4.36212], [1.239491, 1.765339, 12.297424], [1.255188, 1.826127, 20.232728], [3.925992, 1.235128, 3.580254], [3.941689, 1.295916, 11.515558], [3.957386, 1.356704, 19.450862], [1.690704, 4.42666, 4.355049], [1.706401, 4.487448, 12.290353], [1.722098, 4.548236, 20.225657], [4.392903, 3.957237, 3.573184], [4.4086, 4.018025, 11.508488], [4.424297, 4.078813, 19.443792], [5.035275, 5.435972, 5.943383], [5.050972, 5.49676, 13.878687], [3.347992, 2.665908, 5.875057], [3.363689, 2.726696, 13.810361], [3.379386, 2.787484, 21.745665], [0.0, 0.0, 0.0], [0.015697, 0.060788, 7.935304], [0.031394, 0.121576, 15.870608], [2.816197, 2.861288, 7.935304], [2.831894, 2.922076, 15.870608], [0.007848, 0.030394, 3.967652], [0.023545, 0.091182, 11.902956], [0.039242, 0.15197, 19.83826], [2.808348, 2.830894, 3.967652], [2.824045, 2.891682, 11.902956], [2.839742, 2.95247, 19.83826], [2.857482, 5.347811, 2.055555], [2.873179, 5.408599, 9.990859], [2.888876, 5.469387, 17.926163], [5.548619, 2.579233, 2.049768], [5.564316, 2.640021, 9.985072], [5.580013, 2.700809, 17.920376], [2.759215, 0.313977, 5.879749], [2.774912, 0.374765, 13.815053], [0.068077, 3.082555, 5.885535], [0.083774, 3.143343, 13.820839], [0.099471, 3.204131, 21.756143], [1.310356, 1.704868, 23.445863], [1.310356, 1.704868, 31.119719], [1.310356, 1.704868, 38.793575], [4.110856, 1.429966, 24.035237], [4.110856, 1.429966, 31.709093], [4.110856, 1.429966, 39.382949], [4.067689, 1.262799, 0.294687], [1.576478, 4.505368, 23.445863], [1.576478, 4.505368, 31.119719], [1.576478, 4.505368, 38.793575], [4.376978, 4.230466, 24.035237], [4.376978, 4.230466, 31.709093], [4.376978, 4.230466, 39.382949], [4.333811, 4.063299, 0.294687], [0.451346, 0.234387, 25.659014], [0.451346, 0.234387, 33.33287], [0.451346, 0.234387, 41.006726], [2.435488, 3.034887, 25.659014], [2.435488, 3.034887, 33.33287], [2.435488, 3.034887, 41.006726], [1.310356, 1.704868, 27.872165], [1.310356, 1.704868, 35.546021], [1.310356, 1.704868, 43.219877], [4.110856, 1.429966, 27.282791], [4.110856, 1.429966, 34.956647], [4.110856, 1.429966, 42.630503], [1.576478, 4.505368, 27.872165], [1.576478, 4.505368, 35.546021], [1.576478, 4.505368, 43.219877], [4.376978, 4.230466, 27.282791], [4.376978, 4.230466, 34.956647], [4.376978, 4.230466, 42.630503], [5.235988, 0.099947, 21.822086], [5.235988, 5.700947, 29.495942], [5.235988, 5.700947, 37.169798], [5.235988, 5.700947, 44.843654], [3.251846, 2.900447, 29.495942], [3.251846, 2.900447, 37.169798], [3.251846, 2.900447, 44.843654], [0.043167, 0.167167, 23.74055], [0.043167, 0.167167, 31.414406], [0.043167, 0.167167, 39.088262], [2.843667, 2.967667, 23.74055], [2.843667, 2.967667, 31.414406], [2.843667, 2.967667, 39.088262], [2.8005, 2.8005, 0.0], [0.043167, 0.167167, 27.577478], [0.043167, 0.167167, 35.251334], [0.043167, 0.167167, 42.92519], [2.843667, 2.967667, 27.577478], [2.843667, 2.967667, 35.251334], [2.843667, 2.967667, 42.92519], [2.873367, 5.631664, 25.659014], [2.873367, 5.631664, 33.33287], [2.873367, 5.631664, 41.006726], [5.614467, 2.831164, 25.659014], [5.614467, 2.831164, 33.33287], [5.614467, 2.831164, 41.006726], [2.813967, 0.30367, 21.822086], [2.813967, 0.30367, 29.495942], [2.813967, 0.30367, 37.169798], [2.813967, 0.30367, 44.843654], [0.072867, 3.10417, 29.495942], [0.072867, 3.10417, 37.169798], [0.072867, 3.10417, 44.843654]]}, "structure_after_relaxing_A": {"symbols": ["O", "O", "O", "O", "O", "O", "O", "O", "O", "O", "O", "O", "O", "O", "O", "O", "O", "O", "O", "O", "O", "O", "O", "O", "O", "O", "O", "O", "O", "O", "O", "O", "O", "Zr", "Zr", "Zr", "Zr", "Zr", "Zr", "Zr", "Zr", "Ti", "Ti", "Ti", "Ca", "Ca", "Ca", "Ca", "Ca", "Ca", "Ca", "Ca", "Ca", "Ca", "Ca", "O", "O", "O", "O", "O", "O", "O", "O", "O", "O", "O", "O", "O", "O", "O", "O", "O", "O", "O", "O", "O", "O", "O", "O", "O", "O", "O", "O", "O", "O", "O", "O", "O", "O", "O", "O", "O", "O", "O", "Ga", "Ga", "Ga", "Ga", "Ga", "Ga", "Ga", "Ga", "Ga", "Ga", "Ga", "Ga", "Ga", "La", "La", "La", "La", "La", "La", "La", "La", "La", "La", "La", "La", "La"], "cell": [[5.601, 0.0, 0.0], [0.0, 5.601, 0.0], [0.043167, 0.167167, 46.762118]], "positions": [[1.277365, 1.803978, 46.427418], [1.099382, 1.776348, 7.482665], [1.119865, 1.838369, 15.408396], [3.898082, 1.148512, 8.372212], [3.916264, 1.214292, 16.316491], [1.682707, 4.536209, 46.466849], [1.734312, 4.574064, 7.498396], [1.75355, 4.641453, 15.447043], [4.533012, 3.946228, 8.387942], [4.551016, 4.01294, 16.331376], [0.578598, 0.233264, 2.037756], [0.597119, 0.286603, 9.927225], [0.611001, 0.378183, 17.864246], [2.284337, 2.969869, 2.069671], [2.284401, 3.056667, 9.995551], [2.298184, 3.109213, 17.929213], [1.209728, 1.704681, 4.37682], [1.239491, 1.765339, 12.297424], [1.237843, 1.857066, 20.249959], [3.91363, 1.221358, 3.576322], [3.941689, 1.295916, 11.515558], [3.930621, 1.347101, 19.507803], [1.679678, 4.423439, 4.351032], [1.706401, 4.487448, 12.290353], [1.744189, 4.587694, 20.163365], [4.392528, 3.957334, 3.566475], [4.4086, 4.018025, 11.508488], [4.413948, 4.104456, 19.453431], [5.017019, 5.428073, 5.958134], [5.050972, 5.49676, 13.878687], [3.349202, 2.658837, 5.880495], [3.363689, 2.726696, 13.810361], [3.303286, 2.883708, 21.74393], [-0.012417, -0.008619, 0.124009], [0.015697, 0.060788, 7.935304], [0.031568, 0.129255, 15.8692], [2.816197, 2.861288, 7.935304], [2.834591, 2.923028, 15.869951], [-0.009665, 0.036382, 4.004644], [0.023545, 0.091182, 11.902956], [0.039223, 0.139383, 19.829823], [2.795315, 2.825385, 3.9413], [2.824045, 2.891682, 11.902956], [2.815614, 2.94383, 19.847359], [2.845837, 5.325195, 2.033465], [2.873179, 5.408599, 9.990859], [2.883865, 5.463949, 17.926335], [5.537861, 2.607102, 2.039639], [5.564316, 2.640021, 9.985072], [5.579243, 2.714489, 17.938584], [2.747874, 0.32124, 5.880075], [2.774912, 0.374765, 13.815053], [0.061103, 3.080262, 5.893557], [0.083774, 3.143343, 13.820839], [0.083517, 3.148702, 21.962861], [1.294048, 1.718788, 23.421676], [1.310356, 1.704868, 31.119719], [1.316859, 1.704913, 38.79395], [4.078063, 1.398068, 24.017269], [4.110856, 1.429966, 31.709093], [4.119957, 1.439743, 39.379003], [3.915385, 1.179728, 0.382768], [1.605973, 4.515952, 23.453888], [1.576478, 4.505368, 31.119719], [1.574132, 4.503487, 38.792078], [4.37739, 4.206708, 24.039468], [4.376978, 4.230466, 31.709093], [4.375666, 4.240379, 39.378159], [4.401724, 3.924908, 0.397974], [0.442948, 0.232358, 25.651439], [0.451346, 0.234387, 33.33287], [0.462218, 0.237124, 40.993877], [2.434777, 3.022671, 25.654184], [2.435488, 3.034887, 33.33287], [2.440574, 3.04399, 41.00684], [1.310361, 1.697221, 27.871013], [1.310356, 1.704868, 35.546021], [1.325861, 1.707017, 43.209404], [4.11012, 1.418388, 27.285651], [4.110856, 1.429966, 34.956647], [4.131037, 1.448539, 42.608677], [1.580615, 4.503979, 27.867371], [1.576478, 4.505368, 35.546021], [1.581438, 4.515928, 43.220249], [4.384065, 4.216865, 27.281324], [4.376978, 4.230466, 34.956647], [4.382993, 4.246048, 42.607647], [5.234416, 0.019278, 21.83913], [5.236827, 5.69549, 29.496233], [5.235988, 5.700947, 37.169798], [5.241203, 5.717825, 44.811002], [3.250365, 2.897366, 29.494382], [3.251846, 2.900447, 37.169798], [3.295171, 2.88539, 44.853317], [0.04134, 0.153633, 23.742081], [0.043167, 0.167167, 31.414406], [0.046305, 0.170877, 39.079638], [2.843013, 2.973425, 23.715608], [2.843667, 2.967667, 31.414406], [2.846912, 2.972354, 39.086664], [2.787229, 2.788032, 0.148153], [0.041526, 0.161278, 27.575648], [0.043167, 0.167167, 35.251334], [0.045769, 0.172353, 42.892504], [2.845165, 2.957156, 27.57058], [2.843667, 2.967667, 35.251334], [2.863371, 2.986277, 42.933094], [2.871128, 5.610954, 25.671934], [2.873367, 5.631664, 33.33287], [2.880674, 5.642157, 40.997407], [5.616207, 2.816641, 25.633912], [5.614467, 2.831164, 33.33287], [5.624685, 2.841084, 40.987384], [2.810497, 0.347014, 21.919204], [2.813506, 0.301863, 29.495135], [2.813967, 0.30367, 37.169798], [2.807972, 0.359898, 44.830262], [0.072678, 3.101817, 29.486755], [0.072867, 3.10417, 37.169798], [0.079534, 3.106832, 44.802293]]}}, "run_times": ["r²SCAN relaxation of a strained layer in the DFT code, 4 runs (20 atoms): 67 to 105 s each on 16 vCPUs (Intel Xeon).", "r²SCAN bands and permittivity of a strained layer in the DFT code, 2 runs (20 atoms): 57 to 171 s each on 16 vCPUs (AMD EPYC, Intel Xeon).", "r²SCAN, HSE06, dielectric-dependent hybrid and spin–orbit levels of a strained layer in the DFT code, 2 runs (20 atoms): 171 to 180 s each on 16 vCPUs (Intel Xeon).", "r²SCAN relaxation of the superlattice (120 atoms): 392 s on 16 vCPUs (Intel Xeon)."]}